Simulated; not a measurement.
{"formula": "WAl5", "space_group": "P6_322", "property": "vacancy", "of": {"defect": "Al vacancy", "site": ["Al", "6g", 0.6629, 0, 0], "charge": 0}, "method": {"name": "r²SCAN supercell, relaxed in a fixed cell", "program": "dft", "known_error": "In 25 pure metals the vacancy's energy was 0.3 eV from the measured one on average and up to 1.1 eV off; no alloy or metallic compound was checked, and of magnetic compounds only two oxides, whose O vacancies were 0.3 and 0.9 eV too high."}, "notes": ["It is in a supercell of 48 atoms that repeats every 9.7 Å.", "In the compound the chemical potential of Al is at most its element's, and wherever it is lower, the vacancy costs less by as much.", "An element's sites are numbered in the order in which the structure lists them.", "The values leave out spin–orbit coupling."], "caution": "Some of these results are doubtful; see the notes after them.", "structure": {"cell": {"a": 4.869, "c": 8.831}, "sites": [["W", "2c", "1/3", "2/3", 0.25], ["Al", "2b", 0, 0, 0.25], ["Al", "2d", "1/3", "2/3", 0.75], ["Al", "6g", 0.6629, 0, 0]], "relaxed_in": "r²SCAN", "starting_structure": "a calculated one from the Materials Project"}, "values": {"formation_energy_with_its_atom_put_in_its_element_eV": 1.81, "the_same_with_no_atom_moved_eV": 2.24, "element_as": "fcc Al (space group Fm-3m)", "change_of_net_moment_muB": 0.0}, "ground_state": {"method": "r²SCAN", "program": "dft", "energy_above_hull_meV_per_atom": 0, "magnetic_order": "none"}, "notes_on_the_results": {"notes": ["Of the sites that DFT relaxed, the cheapest is Al3.", "Relaxing moves the nearest atoms: 2 W by 0.10 Å outwards on average; 10 Al by 0.01 to 0.12 Å inwards.", "The defect shifts the Fermi level of so small a cell, so the energy can lie 0.5 eV above a lone defect's.", "A learned potential (PET-OMat) gave DFT its first guesses, and found no other low minimum by pushing the atoms around this vacancy. Also relaxed: Al1, 0.25 eV higher (its largest move is W's 0.10 Å); Al2, 0.39 eV higher (its largest move is Al's 0.10 Å)."]}, "run_times": {"this_property": ["The learned potential PET-OMat, relaxations of a supercell with a vacancy (47 atoms, 3 defect positions): 28 s on 16 vCPUs (AMD EPYC).", "r²SCAN relaxation in a fixed cell, 4 runs (3×3×3 k-mesh, 4 steps): from 49 s (47 atoms) to 96 s (48 atoms) on 16 vCPUs, summing to 4.3 min.", "r²SCAN single point, 10 runs (47 atoms): from 11 s (3×3×3 k-mesh) to 2.1 min (3×3×3 k-mesh, spin-polarised) on 16 vCPUs, summing to 10 min.", "r²SCAN single point, 2 runs (12 atoms): 5 s (108 k-points) and 20 s (768 k-points) on 4 vCPUs (AMD EPYC).", "Together these used 4.0 vCPU-hours.", "Its runs, timed or not, include those on the perfect crystal, but not any shared ones behind its element's energy."]}}